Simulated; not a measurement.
{"formula": "TiW2B2", "space_group": "P4/mbm", "property": "Bader charges", "method": {"name": "r²SCAN, with Bader's analysis of the density", "program": "our DFT code", "known_error": "In our tests on over 100 crystals, our DFT code's and VASP's mean charges of an element differed by 0.01 e in the median, and by about 0.3 e at most, in perchlorates, where our DFT code's match a calculation with all the electrons."}, "notes": ["A Bader charge is not an oxidation state: in a salt it's usually smaller, and in an alloy it also counts how the atoms share the space.", "Our own script averages the atoms' charges, and gives any maximum of the density on a bond between two like atoms of a non-metal or metalloid to those atoms.", "Electrons between the atoms, as in an electride, count as an atom's unless the density has a maximum there.", "The values leave out spin–orbit coupling."], "structure": {"cell": {"a": 5.971, "c": 3.155}, "sites": [["Ti", "2a", 0, 0, 0], ["W", "4h", 0.176, 0.676, 0.5], ["B", "4g", 0.3879, 0.8879, 0]], "relaxed_in": "r²SCAN", "starting_structure": "a calculated one from the Alexandria database"}, "values": {"mean_charges_e": {"Ti": 1.32, "W": 0.44, "B": -1.1}, "mean_basin_volumes_Å3": {"Ti": 8.5, "W": 14.5, "B": 9.4}}, "ground_state": {"method": "r²SCAN", "program": "our DFT code", "energy_above_hull_meV_per_atom": 67, "magnetic_order": "none"}, "run_times": {"this_property": ["Our DFT code, r²SCAN single point with Bader charges (10 atoms, 784 k-points): 41 s on 4 vCPUs (Intel Xeon)."]}}